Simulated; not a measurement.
{"material": "amorphous Hf₀.₉Y₀.₁O₁.₉₅ on GaN", "family": "amorphous insulators on GaN and silicon carbide", "design": {"channel": "GaN", "host": "Hf", "guest": "Y", "share": 0.1, "nitrogen": 0}, "what": "one cell of amorphous Hf₀.₉Y₀.₁O₁.₉₅", "formula": "Hf32Y4O70", "method": "Quenched from the melt with the learned potential PET-MAD, which also gave the vibrations, and relaxed with its cell in r²SCAN (our DFT code). The gap with vibrations is from one snapshot, so its difference from the gap at rest is noisy. A gap is at Γ. It passes over one filled level for every 20 anions, and up to as many empty ones that are spread over fewer than ten atoms. The optical permittivity is from r²SCAN in VASP.", "check_against_measurements": {"summary": "Barriers for holes were compared with 18 photoemission values from three groups, mostly of simple oxides on GaN. A change of insulator within one group's values was 0.63 eV off, against 1.03 eV for predicting no change, but among the metal oxides alone it was hardly better than predicting no change. Barriers for electrons failed the same check (1.6 eV off, no better than no change), and oxynitrides, the interface's own dipole and the other properties are unchecked.", "properties": {"barrier for holes": {"bar": "missed, with an error in a change of 0.63 eV, where 0.5 was allowed and predicting no change gives 1.03", "least_change_taken_as_resolved": "0.65 eV"}}, "failed": {"barrier for electrons": "an error in a change of 1.63 eV, against a bar of 0.50 and 1.60 for predicting no change"}}, "caveats": ["The hybrid's gaps of these glasses can miss those of real films by about 2 eV either way. Silica's is 9.9 eV against a measured 8.9 (Afanas'ev and Stesmans, 2000), and MgO's barriers on GaN are 2.3 eV for holes and 0.1 for electrons, against a measured 1.2 and 2.8 (Supardan and colleagues, 2019)."], "caution": "Some of these results are doubtful; see the notes after them.", "quench_ps": 13.8, "partly_crystallised": false, "density_g_cm3": 8.15, "optical_permittivity_zz": 3.897, "gap_ev": {"r2scan": 4.569, "hse06": 5.64, "dielectric_dependent_pbe0": 6.456, "dielectric_dependent_pbe0_with_vibrations": 6.243}, "cations": {"Hf": {"anions_around": 6.125, "median_bond_angstrom": 2.1}, "Y": {"anions_around": 6.75, "median_bond_angstrom": 2.328}}, "largest_force_left_ev_angstrom": 0.026, "structure_from_learned_potential": {"lattice_angstrom": [[11.344, 0.0, 0.0], [0.0, 11.344, 0.0], [0.0, 0.0, 11.344]], "sites_fractional": [["O", 0.4186, 0.0846, 0.3186], ["O", 0.1215, 0.0441, 0.6031], ["O", 0.2016, 0.0402, 0.169], ["O", 0.2942, 0.5857, 0.3265], ["O", 0.7452, 0.8596, 0.4843], ["O", 0.6028, 0.4279, 0.0711], ["Hf", 0.6879, 0.2791, 0.0222], ["Hf", 0.0444, 0.6681, 0.6414], ["Hf", 0.6706, 0.5937, 0.0587], ["Hf", 0.5784, 0.0897, 0.2186], ["Hf", 0.1139, 0.5875, 0.9169], ["Hf", 0.0257, 0.7696, 0.1965], ["Hf", 0.8613, 0.5906, 0.342], ["O", 0.7394, 0.2357, 0.4765], ["O", 0.5974, 0.2631, 0.2737], ["O", 0.7644, 0.601, 0.2017], ["Hf", 0.0526, 0.1079, 0.2247], ["O", 0.3419, 0.9157, 0.7155], ["O", 0.512, 0.215, 0.0643], ["Hf", 0.9648, 0.3262, 0.0536], ["O", 0.8202, 0.3573, 0.6754], ["O", 0.5522, 0.3846, 0.5362], ["Y", 0.5, 0.6073, 0.7392], ["Hf", 0.4661, 0.3755, 0.1786], ["O", 0.9065, 0.6407, 0.5298], ["O", 0.8173, 0.768, 0.7315], ["O", 0.1446, 0.1635, 0.3941], ["O", 0.4199, 0.7849, 0.2798], ["O", 0.691, 0.5444, 0.6665], ["Y", 0.1732, 0.4497, 0.2262], ["Y", 0.2549, 0.0985, 0.7226], ["Hf", 0.8651, 0.7348, 0.9028], ["O", 0.8876, 0.7718, 0.3157], ["Hf", 0.4147, 0.093, 0.9615], ["O", 0.728, 0.1246, 0.9246], ["O", 0.4597, 0.001, 0.1179], ["O", 0.9645, 0.1439, 0.0576], ["O", 0.8455, 0.4095, 0.3844], ["Hf", 0.3212, 0.7316, 0.4213], ["O", 0.8735, 0.0279, 0.528], ["O", 0.8205, 0.5638, 0.9578], ["O", 0.0656, 0.288, 0.1998], ["O", 0.9695, 0.6112, 0.801], ["Hf", 0.3473, 0.672, 0.1456], ["O", 0.3585, 0.8389, 0.0546], ["O", 0.0273, 0.5974, 0.2593], ["O", 0.9284, 0.9447, 0.1694], ["Hf", 0.7698, 0.2033, 0.7724], ["O", 0.3384, 0.4894, 0.1201], ["O", 0.6121, 0.5573, 0.8791], ["Hf", 0.7546, 0.4718, 0.8176], ["O", 0.139, 0.2587, 0.6688], ["O", 0.4551, 0.7656, 0.8507], ["Hf", 0.2188, 0.4105, 0.663], ["O", 0.3269, 0.309, 0.2707], ["O", 0.113, 0.5183, 0.5875], ["O", 0.3753, 0.1888, 0.5885], ["O", 0.7047, 0.764, 0.9777], ["O", 0.2826, 0.9148, 0.4141], ["O", 0.0048, 0.8471, 0.6221], ["Hf", 0.3259, 0.9382, 0.2324], ["O", 0.524, 0.9889, 0.5582], ["O", 0.1663, 0.7301, 0.7895], ["O", 0.1867, 0.4666, 0.8237], ["O", 0.5242, 0.9796, 0.8894], ["O", 0.6319, 0.186, 0.6605], ["Hf", 0.7794, 0.2579, 0.3024], ["Hf", 0.6783, 0.0591, 0.5326], ["Hf", 0.5215, 0.9087, 0.7111], ["Hf", 0.8804, 0.9442, 0.7054], ["O", 0.4167, 0.6331, 0.532], ["O", 0.2496, 0.6692, 0.9919], ["Hf", 0.8262, 0.0169, 0.0392], ["Y", 0.0021, 0.1841, 0.5494], ["O", 0.6355, 0.3294, 0.8365], ["Hf", 0.7277, 0.4159, 0.5301], ["O", 0.5187, 0.6828, 0.0912], ["Hf", 0.2894, 0.8249, 0.8774], ["O", 0.9182, 0.1215, 0.7292], ["O", 0.7059, 0.5824, 0.4476], ["O", 0.2, 0.7842, 0.2213], ["Hf", 0.5468, 0.8499, 0.0228], ["O", 0.3993, 0.4387, 0.7029], ["O", 0.1705, 0.7377, 0.5163], ["Hf", 0.7391, 0.7087, 0.5732], ["O", 0.0744, 0.4646, 0.0454], ["O", 0.5138, 0.4879, 0.2985], ["O", 0.3992, 0.2012, 0.8241], ["O", 0.843, 0.3253, 0.9112], ["O", 0.6703, 0.9482, 0.1123], ["O", 0.9056, 0.1361, 0.3288], ["O", 0.2665, 0.0117, 0.9083], ["Hf", 0.4878, 0.2838, 0.6904], ["O", 0.8197, 0.3541, 0.1421], ["O", 0.0383, 0.9433, 0.3533], ["O", 0.7393, 0.1526, 0.1453], ["Hf", 0.8528, 0.9424, 0.3612], ["Hf", 0.3118, 0.2012, 0.4123], ["Hf", 0.1252, 0.9097, 0.4979], ["O", 0.7083, 0.9853, 0.7019], ["O", 0.2927, 0.3753, 0.4839], ["O", 0.5822, 0.7585, 0.6502], ["O", 0.8865, 0.9219, 0.8939], ["O", 0.6905, 0.0374, 0.3479], ["O", 0.001, 0.7286, 0.0249], ["Hf", 0.4281, 0.4808, 0.446]]}, "structure_after_r2scan": {"lattice_angstrom": [[11.24, -0.0, -0.192], [-0.0, 11.719, 0.131], [-0.192, 0.131, 11.121]], "sites_fractional": [["O", 0.423, 0.0809, 0.3158], ["O", 0.1052, 0.0378, 0.6244], ["O", 0.193, 0.0213, 0.176], ["O", 0.3014, 0.5824, 0.3248], ["O", 0.7421, 0.8336, 0.459], ["O", 0.6136, 0.4283, 0.0765], ["Hf", 0.6922, 0.2807, 0.0265], ["Hf", 0.0471, 0.6693, 0.6379], ["Hf", 0.6659, 0.5965, 0.057], ["Hf", 0.5835, 0.0907, 0.2164], ["Hf", 0.1231, 0.5819, 0.9129], ["Hf", 0.038, 0.734, 0.1987], ["Hf", 0.8606, 0.591, 0.3497], ["O", 0.7573, 0.2379, 0.4913], ["O", 0.6017, 0.2583, 0.2789], ["O", 0.772, 0.6078, 0.1979], ["Hf", 0.0533, 0.1032, 0.2307], ["O", 0.331, 0.922, 0.7051], ["O", 0.519, 0.2132, 0.064], ["Hf", 0.9735, 0.3238, 0.0564], ["O", 0.8109, 0.3764, 0.6825], ["O", 0.5531, 0.3722, 0.5339], ["Y", 0.4773, 0.6189, 0.7353], ["Hf", 0.4747, 0.3751, 0.1817], ["O", 0.8986, 0.6423, 0.5342], ["O", 0.8122, 0.7701, 0.7283], ["O", 0.1597, 0.1507, 0.3981], ["O", 0.4252, 0.7843, 0.2849], ["O", 0.6671, 0.548, 0.6626], ["Y", 0.1883, 0.4378, 0.2326], ["Y", 0.2515, 0.1074, 0.7209], ["Hf", 0.863, 0.7348, 0.9017], ["O", 0.9104, 0.7676, 0.3106], ["Hf", 0.4218, 0.0944, 0.958], ["O", 0.7318, 0.1363, 0.9224], ["O", 0.4617, 0.0006, 0.1147], ["O", 0.9686, 0.1479, 0.0522], ["O", 0.8395, 0.4153, 0.3846], ["Hf", 0.314, 0.7302, 0.4154], ["O", 0.8591, 0.0147, 0.5292], ["O", 0.81, 0.5701, 0.9475], ["O", 0.0785, 0.2811, 0.2004], ["O", 0.9784, 0.6225, 0.8031], ["Hf", 0.3541, 0.6696, 0.1496], ["O", 0.3595, 0.8382, 0.0574], ["O", 0.0324, 0.5777, 0.2656], ["O", 0.9187, 0.9713, 0.187], ["Hf", 0.7769, 0.2214, 0.7721], ["O", 0.3493, 0.4918, 0.1218], ["O", 0.5886, 0.5578, 0.8808], ["Hf", 0.7308, 0.4768, 0.8181], ["O", 0.1297, 0.2596, 0.6583], ["O", 0.4529, 0.7753, 0.8524], ["Hf", 0.209, 0.4079, 0.6505], ["O", 0.3326, 0.2961, 0.2525], ["O", 0.1074, 0.521, 0.5774], ["O", 0.3736, 0.1966, 0.5869], ["O", 0.7009, 0.7634, 0.9761], ["O", 0.2868, 0.9087, 0.417], ["O", 0.0059, 0.843, 0.6302], ["Hf", 0.333, 0.9361, 0.2353], ["O", 0.52, 0.0005, 0.5506], ["O", 0.1862, 0.7205, 0.7803], ["O", 0.1956, 0.4685, 0.8144], ["O", 0.5243, 0.9824, 0.8824], ["O", 0.6297, 0.1827, 0.6706], ["Hf", 0.7855, 0.2606, 0.3087], ["Hf", 0.6781, 0.0696, 0.5367], ["Hf", 0.5179, 0.9128, 0.7016], ["Hf", 0.8789, 0.9419, 0.706], ["O", 0.4103, 0.6338, 0.5338], ["O", 0.2468, 0.6727, 0.9989], ["Hf", 0.8288, 0.0248, 0.0364], ["Y", 0.9943, 0.1682, 0.5373], ["O", 0.6228, 0.3336, 0.8358], ["Hf", 0.7222, 0.421, 0.5273], ["O", 0.5234, 0.6884, 0.098], ["Hf", 0.2881, 0.8304, 0.8757], ["O", 0.9029, 0.121, 0.7231], ["O", 0.7026, 0.5819, 0.4435], ["O", 0.2065, 0.7721, 0.2346], ["Hf", 0.5483, 0.8519, 0.0213], ["O", 0.3942, 0.4408, 0.672], ["O", 0.1647, 0.7387, 0.512], ["Hf", 0.7265, 0.7073, 0.5724], ["O", 0.0818, 0.4606, 0.0418], ["O", 0.5137, 0.4727, 0.3143], ["O", 0.394, 0.2103, 0.8251], ["O", 0.8377, 0.335, 0.9141], ["O", 0.6746, 0.954, 0.1061], ["O", 0.9208, 0.1562, 0.3426], ["O", 0.2718, 0.0153, 0.9056], ["Hf", 0.4898, 0.2886, 0.6943], ["O", 0.8306, 0.3494, 0.1474], ["O", 0.0342, 0.9582, 0.3841], ["O", 0.7451, 0.1551, 0.1497], ["Hf", 0.8534, 0.9306, 0.3619], ["Hf", 0.3224, 0.1992, 0.405], ["Hf", 0.139, 0.911, 0.5174], ["O", 0.7015, 0.9694, 0.6932], ["O", 0.2794, 0.3763, 0.4598], ["O", 0.5699, 0.7631, 0.6463], ["O", 0.8852, 0.9199, 0.8978], ["O", 0.6969, 0.0411, 0.3523], ["O", 0.0029, 0.7218, 0.0238], ["Hf", 0.4201, 0.4808, 0.4584]]}, "notes_on_the_results": {"known_limit": "Against 12 measured cases on GaN and SiC, ten of this method's conduction edges were within about 0.8 eV, as often high as low. MgO's was about 3 eV too low, and that of an oxide of Al and Ti 1.5 eV too high. So a change in the barrier for electrons between insulators was no better than predicting none. "}, "run_times": ["r²SCAN and HSE06 on the channel's crystal in our DFT code (4 atoms): 11 s on 16 vCPUs (Intel Xeon).", "melt, quench and vibrations of the glass with PET-MAD, 6 runs (106 atoms): 2,317 to 2,906 s each on 4 vCPUs (AMD EPYC).", "r²SCAN relaxation of the glass in our DFT code, 6 runs (106 atoms): 122 to 735 s each on 16 vCPUs (AMD EPYC, Intel Xeon).", "levels of the glass in our DFT code, once with HSE06 and twice with dielectric-dependent PBE0, 6 runs (106 atoms): 489 to 1,132 s each on 16 vCPUs (AMD EPYC, Intel Xeon).", "melt and quench of the insulator on the channel with PET-MAD, 10 runs (283 atoms): 680 to 2,618 s each on 16 vCPUs (AMD EPYC, Intel Xeon).", "r²SCAN relaxation of the stack in our DFT code, 10 runs (373 atoms): 371 to 1,405 s each on 16 vCPUs (AMD EPYC, Intel Xeon)."]}